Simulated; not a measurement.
{"formula": "MgNbIrZn", "space_group": "F-43m", "property": "band gap", "method": {"name": "HSE06, without phonons or spin–orbit coupling, but for the values that name the coupling", "program": "dft", "known_error": "In our tests on nine compounds of Pd, Pt or Ir without moments, none an oxide, fluoride or chloride, HSE06 missed the measured gap by 0.3 eV on average, either way."}, "notes": ["In our tests on eight semiconductors of Ru or Ir, HSE06's gaps were 0.3 eV wider than measured on average, and r²SCAN's were the nearer in six.", "The change that spin–orbit coupling makes to the gap is from HSE06 made self-consistent with it."], "structure": {"cell": {"a": 6.298}, "sites": [["Mg", "4a", 0, 0, 0], ["Nb", "4b", 0.5, 0.5, 0.5], ["Ir", "4c", 0.25, 0.25, 0.25], ["Zn", "4d", 0.75, 0.75, 0.75]], "relaxed_in": "r²SCAN", "starting_structure": "a calculated one from the Open Quantum Materials Database"}, "values": {"band_gap_eV": 0.41, "gap_type": "indirect", "valence_top_at": "L", "conduction_bottom_at": "X", "least_direct_gap_eV": 1.0, "least_direct_gap_at": "X", "band_gap_with_spin_orbit_eV": 0.39, "least_direct_gap_with_spin_orbit_eV": 0.96}, "ground_state": {"method": "r²SCAN", "program": "dft", "energy_above_hull_meV_per_atom": 50, "band_gap_eV": 0.18, "band_gap_with_spin_orbit_eV": 0.16, "magnetic_order": "none"}, "run_times": {"this_property": ["HSE06 single point, 2 runs (4 atoms): 5 s (4×4×4 k-mesh) and 7 s (6×6×6 k-mesh) on 16 vCPUs (AMD EPYC).", "HSE06 single point with band energies (4 atoms, 6×6×6 k-mesh, bands at 3 k-points): 13 s on 16 vCPUs (AMD EPYC).", "HSE06+SOC single point (4 atoms, 4×4×4 k-mesh): 20 s on 16 vCPUs (AMD EPYC).", "Together these used 12 vCPU-minutes."]}}